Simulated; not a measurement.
{"formula": "Ba2RuRhGa6", "space_group": "Immm", "property": "Mössbauer parameters", "of": {"nucleus": "99Ru"}, "method": {"name": "r²SCAN", "program": "dft", "known_error": "In our tests its isomer shifts missed 11 measured ones by 0.06 mm/s on average, of a range of 1.9."}, "notes": ["The parameters are for atoms at rest. Velocities are for the γ ray of 89.4 keV. The coupling is eQVzz, for the excited level's tabulated quadrupole moment Q of +231 mb (Stone, IAEA, INDC(NDS)-0833, 2021).", "The isomer shift is against Ru metal, from the density at the nucleus by a straight line that is fitted to the measured shifts of 11 sites. Four of those are complex ions, which we calculated in salts of our own choice. We haven't compared this nucleus's calculated couplings with measured ones."], "values": {"sites": {"Ru": {"isomer_shift_mm_per_s": -0.32, "quadrupole_coupling_mm_per_s": -0.37, "Vzz_1e21_V_per_m2": -4.77, "asymmetry": 0.77, "Vzz_axis": "along b"}}}, "structure": {"cell": {"a": 6.834, "b": 6.838, "c": 9.604}, "sites": [["Ba", "4i", 0, 0, 0.2836], ["Ru", "2b", 0, 0.5, 0.5], ["Rh", "2d", 0.5, 0, 0.5], ["Ga", "4j", 0.5, 0, 0.2498], ["Ga", "8n", 0.2146, 0.214, 0]], "relaxed_in": "r²SCAN", "starting_structure": "a calculated one from the Alexandria database"}, "ground_state": {"method": "r²SCAN", "program": "dft", "energy_above_hull_meV_per_atom": 35, "magnetic_order": "none"}, "notes_on_the_results": {"notes": ["By Löwdin's projections, Ru's d orbitals hold 7.54 electrons, and dxy + dx²−y² − (dxz + dyz)/2 − dz² is −0.14, with z along the axis of Vzz. These counts move charge from anions to cations, so they compare only between sites with like neighbours, and to about 0.03 electron. A positive imbalance makes Vzz more positive, but uneven p orbitals, which aren't counted, often outweigh it."]}, "run_times": {"this_property": ["r²SCAN single point with electric field gradients, 2 runs (10 atoms): 19 s (10×10×10 k-mesh) and 29 s (12×12×12 k-mesh) on 16 vCPUs (AMD EPYC).", "r²SCAN single point (10 atoms, 384 k-points): 45 s on 4 vCPUs (AMD EPYC).", "Together these used 16 vCPU-minutes."]}}